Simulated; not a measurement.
{"formula": "SrMgAu4Sn2", "space_group": "R-3m", "property": "Mössbauer parameters", "of": {"nucleus": "119Sn"}, "method": {"name": "r²SCAN", "program": "dft", "known_error": "In our tests its isomer shifts missed 27 measured ones by 0.12 mm/s on average, and its splittings were typically a quarter off, and too large for tin(II)."}, "notes": ["The parameters are for atoms at rest. Velocities are for the γ ray of 23.87 keV. The splitting has the sign of eQVzz, for the excited level's tabulated quadrupole moment Q of −132 mb (Stone, IAEA, INDC(NDS)-0833, 2021).", "The isomer shift is against CaSnO₃ or SnO₂, from the density at the nucleus by a straight line that is fitted to the measured shifts of 27 sites. How well it ranks similar crystals hasn't been tested.", "Spin–orbit coupling is left out, which can move the gradients at and beside Au and Sn. In our tests it moved some heavy elements' by next to nothing, and Bi's in Bi₂Se₃ by over half."], "values": {"sites": {"Sn": {"isomer_shift_mm_per_s": 2.13, "quadrupole_splitting_mm_per_s": -0.25, "Vzz_1e21_V_per_m2": 2.98, "asymmetry": 0, "Vzz_axis": "along c (towards a neighbouring Au)"}}}, "structure": {"cell": {"a": 4.726, "c": 27.852}, "sites": [["Sr", "3a", 0, 0, 0], ["Mg", "3b", 0, 0, 0.5], ["Au", "6c", 0, 0, 0.1446], ["Au", "6c", 0, 0, 0.4003], ["Sn", "6c", 0, 0, 0.2467]], "relaxed_in": "r²SCAN", "starting_structure": "a calculated one from the Alexandria database"}, "ground_state": {"method": "r²SCAN", "program": "dft", "energy_above_hull_meV_per_atom": 66, "magnetic_order": "none"}, "notes_on_the_results": {"notes": ["By Löwdin's projections, Sn's valence shell holds 1.59 s and 3.10 p electrons, of which the p orbital along the axis of Vzz holds 1.03 electrons, and the two across it 1.03 each on average. These counts move charge from anions to cations, so they compare only between sites with like neighbours, and to about 0.03 electron. In our tests an imbalance of under 0.2 electron followed the gradient poorly. In a few test crystals an s electron was worth about +3.6 mm/s of shift, and a p electron −0.4."]}, "run_times": {"this_property": ["r²SCAN single point with electric field gradients, 2 runs (8 atoms): 14 s (1,323 k-points) and 20 s (2,700 k-points) on 16 vCPUs (AMD EPYC).", "r²SCAN single point (8 atoms, 578 k-points): 29 s on 4 vCPUs (AMD EPYC).", "Together these used 11 vCPU-minutes."]}}